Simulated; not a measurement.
{"formula": "ZrZn2", "space_group": "Fd-3m", "property": "sound speeds, the Debye temperature, and rough estimates of the thermal conductivity", "method": {"name": "Christoffel's equation for sound, starting from the crystal as relaxed in revPBE", "program": "dft", "run_in": "revPBE", "by_quantity": ["Debye temperature, longitudinal speed of sound, transverse speed of sound: revPBE, from the elastic constants"], "in_general": "The elastic constants, from strained cells in the ground state's own method, give the speeds and the Debye temperature. Cahill's model gives the conductivity of a glass, and Slack's formula a rough one for the crystal, with no scattering calculated and the anharmonicity guessed from Poisson's ratio. In our test on 51 measured crystals, with r²SCAN's elastic constants, Slack's was typically off by a factor of 2.6, either way. The ground state's own program gives the stresses. Our own scripts fit the elastic constants to them, and apply the published formulas."}, "structure": {"origin_choice": 2, "cell": {"a": 7.453}, "sites": [["Zr", "8a", 0.125, 0.125, 0.125], ["Zn", "16d", 0.5, 0.5, 0.5]], "relaxed_in": "revPBE", "starting_structure": "a measured one from the Crystallography Open Database"}, "values": {"longitudinal_sound_speed_of_a_polycrystal_in_km/s": 5.0, "shear_sound_speed_of_a_polycrystal_in_km/s": 2.91, "Debye_mean_of_the_sound_speeds_in_km/s": 3.22, "highest_sound_speed_in_any_direction_in_km/s": 5.04, "lowest_sound_speed_in_any_direction_in_km/s": 2.84, "acoustic_impedance_of_a_polycrystal_in_MRayl": 35.7, "Debye_temperature_from_the_elastic_constants_in_K": 371, "least_lattice_thermal_conductivity_at_300_K_by_Cahill's_model_in_W/(m_K)": 0.82, "lattice_thermal_conductivity_at_300_K_by_Slack's_formula_in_W/(m_K)": null}, "notes_on_the_results": {"notes": ["Sound, from the elastic constants by the DFT code's revPBE: in a polycrystal 5.00 km/s lengthwise and 2.91 in shear, from a bulk modulus of 98.2 GPa, a shear modulus of 60.1 GPa and a density of 7.12 g/cm³. Its acoustic impedance is 35.7 MRayl.", "The three waves' speeds in km/s are 4.95, 2.95 and 2.95 along a. Over all directions they range from 2.84 to 5.04.", "Debye temperature: 371 K, from a mean speed of 3.22 km/s, which is over the single crystal's directions and weights the slowest waves most.", "Cahill's model gives 0.82 W/(m K) at 300 K for the conductivity that its lattice would have as a glass, which is roughly the least that it could have.", "In revPBE it is a metal, whose electrons carry and scatter heat, so Slack's estimate is left out."]}, "run_times": {"this_calculation": ["revPBE relaxation in a fixed cell for the elastic constants, 3 runs (6 atoms, 13×13×13 k-mesh, spin-polarised): from 7 s (1 step) to 63 s (3 steps) on 16 vCPUs, summing to 2.0 min."]}}